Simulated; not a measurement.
{"formula": "InSn(BF4)F2", "space_group": "C2", "property": "second-order optical susceptibility", "method": {"name": "r²SCAN perturbation theory to third order, for the electrons at low frequency with the ions held, on the structure from r²SCAN+rVV10", "program": "The DFT code, with our own scripts for the figures over directions", "known_error": "In our tests on 17 crystals with gaps over 1.5 eV in r²SCAN, a main entry was typically 15% from the one measured with infrared light and at worst 3 times it, in NaNO₂, and small entries were far rougher."}, "notes": ["The response has local fields but no excitons, and keeps r²SCAN's own gap, which is about 3.3 eV on its k-mesh, though a mesh can miss the band edges.", "d is half of χ⁽²⁾, in Voigt's notation with x along a, y along b and z normal to both. Symmetry, and Kleinman's at low frequency, gives the entries that aren't listed, and all change sign in the inverted crystal.", "A powder's d is Kurtz and Perry's root mean square over orientations, which ignores phase matching. The largest d is a size, without its sign.", "Miller's ratio is the powder's d over the cube of the mean linear susceptibility.", "Where a cation has a lone pair, as Pb, Bi and Sn can, r²SCAN can greatly overstate the polar distortion, as it did in PbTiO₃ and Sn₂P₂S₆.", "The values leave out spin–orbit coupling.", "The remaining notes are on the crystal's structure and ground state.", "The gap of a halide in r²SCAN+rVV10 is typically 25 to 35% too narrow, by our tests."], "caution": "Some of these results are doubtful; see the notes after them.", "structure": {"cell": {"a": 6.733, "b": 13.036, "c": 5.359, "beta": 132.34}, "sites": [["In", "2a", 0, 0, 0], ["Sn", "2b", 0, 0.7475, 0.5], ["B", "2b", 0, 0.2587, 0.5], ["F", "4c", -0.0763, 0.3192, 0.2341], ["F", "4c", 0.2184, 0.6313, 0.8378], ["F", "4c", 0.2159, 0.195, 0.6059]], "relaxed_in": "r²SCAN+rVV10", "starting_structure": "a calculated one from the Alexandria database"}, "values": {"powder_d_pm_per_V": 1.9, "largest_d_with_pump_and_harmonic_polarised_alike_pm_per_V": 3.66, "light_polarised_for_that_d": "along b", "d_pm_per_V": {"d22": -3.66, "d16": -0.75, "d14": -0.67, "d23": -0.4}, "refractive_indices_for_light_polarised": {"at θ = 6° from z and φ = 0° from x": 1.569, "at θ = 84° from z and φ = 180° from x": 1.573, "along b": 1.629}, "miller_ratio_pm_per_V": 0.531}, "ground_state": {"method": "r²SCAN+rVV10", "program": "dft", "energy_above_hull_meV_per_atom": 79, "magnetic_order": "none"}, "notes_on_the_results": {"notes": ["A vibration at Γ is imaginary, at 31i cm⁻¹, so in r²SCAN+rVV10 the crystal would distort, unless zero-point motion or heat holds it. The values are for the structure as it stands.", "The remaining notes are on the crystal's structure and ground state.", "The crystal's relaxation moved far from the starting structure."]}, "run_times": {"this_property": ["r²SCAN DFPT Raman tensors and χ⁽²⁾ with their ground state (9 atoms, 3×3×3 k-mesh, 96-point k-mesh for the density and further k-points of its own for the field's response): 1.8 min on 16 vCPUs (Intel Xeon)."]}}